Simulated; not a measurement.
{"formula": "Tl2ThBr6", "space_group": "P2_1/c", "property": "refractive index and optical absorption", "method": {"name": "r²SCAN+rVV10 by independent particles, moved to HSE06's gap, without excitons, local fields, phonons or spin–orbit coupling", "program": "dft", "known_error": "In our tests on 54 crystals with direct gaps over 1.2 eV, it missed the refractive index measured below the gap by 3% on average, while Abbe numbers were about a quarter too high, and absorption near the edge was often only half the measured."}, "notes": ["If p, d or f levels of Tl form a band edge, spin–orbit coupling mixes them, which can brighten a weak or forbidden transition, though not one that parity forbids, and can shrink the spread between polarisations.", "The onsets share the error of HSE06's gap. In our tests on ten halides of Tl or Pb, HSE06 without spin–orbit coupling missed the measured gap by 0.3 eV on average, either way.", "In our tests on five halides of Tl or Pb, HSE06's gap with the coupling was 0.4 to 1.0 eV narrower than the measured one.", "Coordinates of k are in the reciprocal axes of the conventional cell.", "The remaining notes are on the crystal's structure and ground state.", "Without spin–orbit coupling, the gap in r²SCAN+rVV10 of a halide of Tl or Pb is typically about 10% too narrow.", "With spin–orbit coupling a gap in r²SCAN+rVV10 is usually too narrow, so it needn't be nearer the real one than the gap without."], "caution": "Some of these results are doubtful; see the notes after them.", "values": {"refractive_index_at_long_wavelengths": 2.01, "electronic_permittivity": 4.06, "refractive_index_at_589_nm": 2.08, "refractive_index_at_589_nm_by_polarisation": {"at 20° from a": 2.07, "at 54° from c": 2.08, "along b": 2.09}, "birefringence_at_long_wavelengths": 0.014, "birefringence_at_589_nm": 0.015, "abbe_number": 22, "onset_of_direct_absorption_at_1_per_μm_eV": 4.69, "onset_above_band_gap_eV": 0.18, "onset_of_direct_absorption_at_10_per_μm_eV": 4.97, "direct_absorption_at_589_nm_per_μm": 0, "efficiency_of_an_ideal_solar_cell_0.5_μm_thick_by_direct_absorption_percent": 0.0}, "structure": {"cell": {"a": 7.4, "b": 8.159, "c": 12.731, "beta": 123.93}, "sites": [["Tl", "4e", 0.2796, 0.0888, 0.7508], ["Th", "2a", 0, 0, 0], ["Br", "4e", 0.1616, 0.019, 0.2607], ["Br", "4e", 0.2293, 0.7009, 0.0467], ["Br", "4e", 0.3649, 0.1845, 0.0467]], "relaxed_in": "r²SCAN+rVV10", "starting_structure": "a calculated one from the Alexandria database"}, "ground_state": {"method": "r²SCAN+rVV10", "program": "dft", "energy_above_hull_meV_per_atom": 19, "magnetic_order": "none"}, "notes_on_the_results": {"notes": ["Every transition is moved up by 0.65 eV, which makes the least direct gap 4.62 eV, as in HSE06. The band gap in HSE06 is 4.51 eV, and without phonons nothing is absorbed between the two.", "The transition across r²SCAN+rVV10's least direct gap, at a point near k = (0, 0.25, 0), is forbidden or nearly so: its Kane energy 2|p|²/m is under 0.01 eV. The first transition at that point whose mean Kane energy is 1 eV or more lies 0.85 eV higher.", "Some polarisation reaches 1 per μm at 4.65 eV, and at 4.76 eV all of them do, a spread of 0.11 eV. The first polarisation lies at 8° from c and the last along b, 90° apart.", "Up to 12 eV, the mean ε₂, smoothed by 0.1 eV, has peaks of 8.1 at 6.2 eV, 4.9 at 9.1 eV and 3.4 at 10.5 eV.", "Spin–orbit coupling, which is left out, narrows the least direct gap by 0.27 eV, and may move the onsets by as much.", "The remaining notes are on the crystal's structure and ground state.", "The crystal's relaxation moved far from the starting structure.", "The crystal lies 19 meV per atom above another structure of this formula, one built by analogy with a form of In₂ThBr₆, in space group C2/c."]}, "run_times": {"this_property": ["HSE06 single point with band energies (18 atoms, 12 k-points, bands at 8 k-points): 35 s on 16 vCPUs (Intel Xeon).", "r²SCAN+rVV10 single point with independent-particle optics (18 atoms, 36 k-points, 213 bands, k·p interpolation between the k-points): 89 s on 16 vCPUs (Intel Xeon).", "r²SCAN+rVV10 single point with independent-particle optics (18 atoms, 36 k-points, 1 k-point for the optics, 75 empty bands): 40 s on 16 vCPUs (Intel Xeon).", "Together these used 44 vCPU-minutes."]}}